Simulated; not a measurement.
{"formula": "MgSnF4", "space_group": "C2/c", "property": "band gap under pressure", "method": {"name": "r²SCAN, from cells of slightly less and more volume with the shape and atoms relaxed, at 0 K", "program": "dft", "known_error": "In our tests of r²SCAN on nine mostly stiff crystals without moments, the gap's dE/d ln V was on average 1.0 eV from the measured one and its dE/dP 7 meV per GPa, though a soft crystal's error per GPa can be many times that."}, "notes": ["The slopes leave out spin–orbit coupling, which can change them.", "The remaining notes are on the crystal's structure and ground state.", "The gap of a halide in r²SCAN is typically 25 to 35% too narrow, by our tests."], "caution": "The crystal's structure or ground state is in some doubt; see the notes after the results.", "values": {"gap_slope_with_pressure_meV_per_GPa": -33.0, "gap_slope_with_log_volume_eV": 2.33, "least_direct_gap_slope_with_log_volume_eV": 2.14, "hydrostatic_bulk_modulus_GPa": 70.6}, "structure": {"cell": {"a": 11.641, "b": 5.588, "c": 5.428, "beta": 109.65}, "sites": [["Mg", "4e", 0, 0.1736, 0.25], ["Sn", "4c", 0.25, 0.25, 0], ["F", "8f", 0.1007, 0.0724, 0.6237], ["F", "8f", 0.1268, 0.399, 0.2451]], "relaxed_in": "r²SCAN", "starting_structure": "a calculated one from the Alexandria database"}, "ground_state": {"method": "r²SCAN", "program": "dft", "energy_above_hull_meV_per_atom": 133, "band_gap_eV": 3.77, "band_gap_with_spin_orbit_eV": 3.73, "magnetic_order": "none"}, "notes_on_the_results": {"notes": ["With 2% less and more volume (steps of 0.02 in ln V), and the shape and atoms relaxed, the pressure changes by +1.50 and −1.33 GPa, which is a bulk modulus of 70.6 GPa. Each 1% of volume changes a by 0.21%, b by 0.59% and c by 0.24%, and the angles too.", "The r²SCAN gap changes by −44 meV when squeezed and by +49 meV when stretched, so dE/d ln V is 2.33 eV and dE/dP is −33.0 meV per GPa.", "The least direct gap changes by −40 meV when squeezed and by +46 meV when stretched, so its dE/d ln V is 2.14 eV and its dE/dP is −30.3 meV per GPa.", "The remaining notes are on the crystal's structure and ground state.", "Another structure of this formula, one from Alexandria in space group P-1, lies 105 meV per atom below the crystal."]}, "run_times": {"this_property": ["r²SCAN relaxation in a fixed cell, 7 runs (12 atoms, 216 k-points): from 8 s to 28 s (both of those: 4 steps) on 16 vCPUs, summing to 95 s.", "r²SCAN single point with band energies, 3 runs (12 atoms, 60 k-points, bands at 67 k-points): 22 to 23 s each on 4 vCPUs (Intel Xeon), summing to 67 s.", "Together these used 30 vCPU-minutes."]}}